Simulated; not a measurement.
{"what": "the Al 2p XPS line, atom by atom", "series": ["the Al 2p line in this stack, by the atom's bonds and depth, with typical atoms of the commonest and the most unlike bondings", "the core lines of Al₂O₃ on GaN(0001) and of stacks of the same bonding, by the channel's share of Al", "the Al 2p line of a film, from that of the Al₀.₂₅Ga₀.₇₅N beside it, by the film", "the Al 2p line of Al in each bonding at an interface, from that of the Al₀.₂₅Ga₀.₇₅N there, by the stack"], "stack": "Al₂O₃ on Al₀.₂₅Ga₀.₇₅N(0001)", "model": "The clean cell has 285 atoms and is 11.5 × 11.5 Å in the plane. It repeats 13 Å of Al₀.₂₅Ga₀.₇₅N and 11 Å of amorphous Al₂O₃, with no vacuum. The cell is a periodic stack of 13 Å of Al₀.₂₅Ga₀.₇₅N(0001), at GaN's r²SCAN lattice in the plane, and 11 Å of amorphous Al₂O₃, of about 3.2 g/cm³. The alloy's Al atoms lie at random, while its band edges are those of an ordered crystal. The channel's two faces have 12 N–Al, 10 Ga–O, 4 Al–O, 3 N–H and 1 Ga–H bonds. The film has just enough oxygen to close every shell. The learned potentials NEP89 and PET-MAD melted the film and cooled it over about 110 ps, with restraints that kept the faces' chosen bonds, the layers and a small dipole, and hindered its crystallising. It was chosen from several such quenches for a clean gap and a weak field in the channel, in r²SCAN, as Al₂O₃ on GaN(0001), whose elements were then changed. r²SCAN made and undid 24 defects in it, to let it settle, and relaxed its atoms and its period. A real interface has many local structures, and this is only one model. The disorder of so small a cell leaves a built-in field of about 0.6 V/nm in the film, in HSE06, which shifts its levels with depth. The Al₂O₃ has partly ordered, following the crystal, with its O in five planes, so it is no true glass, though its band edges are taken as the glass's.", "method": "XPS binding energies by ΔSCF in VASP 6.6.1, with plane waves to 420 eV and PAW potentials, in the screened hybrid HSE06, the meta-GGA r²SCAN and the GGA PBEsol, each self-consistent. A binding energy is the total energy with one core electron taken from one atom, less the ground state's, with the atoms held. The valence electrons relax about the hole. The hole is spherical and has no spin, and the other core electrons are frozen, so there are no multiplets, spin–orbit splittings, satellites or widths. The structures were relaxed beforehand in our DFT code's HSE06. The runs have the one k-point (¼, ¼, ¼). The electron leaves the cell, and the hole's periodic images are removed by this study's own solution of Komsa and Pasquarello's model, with the layers' calculated optical permittivities. That leaves a lone hole at its nearest interface, with the thick layer on each side going on for ever, and with any layer of under 8.5 Å between them as it is. No layer has free carriers. The PAW files are Al_GW, Ga_d, H, N and O. VASP's warning from BRMIX comes once, as a charged cell's run starts from neutral atoms' densities, and is harmless there. Where mixing didn't settle, a run went on by direct minimisation, and any error from FEXCP is that first try's.", "known_errors": "Against measurements, this study's HSE06 values (r²SCAN's at metals) were off on average by 0.32 eV (28.4%) in 55 shifts of atoms at interfaces or defects (with the right sign in 50 of the 51 of 0.3 eV or more), 0.33 eV (12.1%) in 16 shifts between layers (with the right sign in 16 of the 16 of 0.3 eV or more) and 0.42 eV (42% of a typical shift of 1 eV) in 38 lines counted from another element's or from a metal's Fermi level. Our marks are 25% with nine right signs in ten for each of the first two groups, and 0.5 eV for the third. By those, the first misses. Without GeO₂'s values, whose miss led us to change Ge's PAW file, the first group was 0.29 eV (26.6%) off, and the first misses. 49 more measured values have no calculated one. A measured peak's assignment to a bonding is itself often inferred, and some were measured on another shell, as Ga's and Ge's 3d. As a test of the frozen core, HSE06's shifts between gas molecules were set against all-electron ΔSCF in PySCF: Al 2p was, on average over 2 shifts, 0.15 eV (12%) off. In r²SCAN, a cell of twice the area moved six shifts in three clean stacks by up to 0.04 eV (4% of a shift of 1 eV), and a 4 × 4 mesh of k-points by up to 0.01. A shift between two layers includes this model's interface dipole. Its error can only be judged from the band offsets, which have the functional's own error too. In our DFT code's HSE06 its barrier for holes from Al₀.₂₅Ga₀.₇₅N into amorphous Al₂O₃, at its (0001) face, is 0.77 eV (77%) under the median of 2 laboratories' measurements.", "conventions": "A shift is positive where the binding energy is higher, and counts from a layer's mean line in the clean stack: Al 2p from that of the Al₀.₂₅Ga₀.₇₅N. A mean line is that of the layer's regular inner atoms, with their mean initial state and the mean screening of up to three of them. A shift's initial-state part is that of the core's Kohn–Sham level in the ground state, and its final-state part is the rest, which comes from how the hole is screened. Each binding energy is calculated as a difference from the same line in a gas, and put on an absolute scale by the measured Al 2p at 79.33 eV in Al(C₅H₇O₂)₃ (as given in Schaaf, Lawrence Berkeley Laboratory preprint LBL-4176, 1975, on an old scale that is probably about 0.2 eV low). A shift uses no measured value. The valence edge of Al₀.₂₅Ga₀.₇₅N is its bulk's, at the layer's middle in the clean stack, in each functional's own bands, and a crystal's includes spin–orbit coupling. Its distance from this cell's last filled level is our DFT code's, with r²SCAN's for PBEsol. A measurement from the Fermi level is higher by that level's height over the edge. An IAO charge is an atom's charge in our DFT code's intrinsic atomic orbitals, in HSE06, without the hole. Atoms keep their numbers in the clean stack. A depth counts from the plane that divides two layers, which an interface's own atoms can lie on either side of. Interface 1 is the Ga face, (0001), of Al₀.₂₅Ga₀.₇₅N under Al₂O₃. Interface 2 is the N face, (000-1), of Al₀.₂₅Ga₀.₇₅N under Al₂O₃.", "mean_lines": [{"line": "Al 2p", "layer": "Al₀.₂₅Ga₀.₇₅N", "inner_atoms": 11, "of_which_a_hole_counts_in_the_mean": 1, "shift_eV": "the zero", "Al 2p binding energy from the valence edge of Al₀.₂₅Ga₀.₇₅N, eV": {"HSE06": 71.44, "r²SCAN": 71.99, "PBEsol": 72.3}, "standard_deviation_of_their_initial_state_shifts_in_PBEsol_eV": 0.08, "slope_of_the_layer's_initial_state_shifts_along_z_in_PBEsol_eV_per_nm": -0.04, "part of the line that is screening by the other layers, in the continuum model, eV": 0.04}, {"line": "Al 2p", "layer": "amorphous Al₂O₃", "inner_atoms": 27, "of_which_a_hole_counts_in_the_mean": 3, "shift_eV": {"HSE06": 1.28, "r²SCAN": 1.3, "PBEsol": 1.19}, "Al 2p binding energy from the valence edge of Al₀.₂₅Ga₀.₇₅N, eV": {"HSE06": 72.72, "r²SCAN": 73.29, "PBEsol": 73.49}, "standard_deviation_of_their_initial_state_shifts_in_PBEsol_eV": 0.39, "slope_of_the_layer's_initial_state_shifts_along_z_in_PBEsol_eV_per_nm": 0.51, "part of the line that is screening by the other layers, in the continuum model, eV": -0.08}], "atoms_with_a_hole": [{"atom": "Al88", "place": "6.0 Å into the Al₀.₂₅Ga₀.₇₅N from interface 1", "bonds_angstrom": {"N61": 1.893, "N70": 1.896, "N73": 1.898, "N103": 1.913}, "iao_charge": 1.08, "Al 2p shift, eV": {"HSE06": -0.02, "r²SCAN": -0.01, "PBEsol": -0.01}, "parts_of_PBEsol's_shift_eV": {"initial_state": -0.01, "final_state": 0.0}}, {"atom": "Al143", "place": "0.8 Å into the Al₀.₂₅Ga₀.₇₅N from interface 1", "bonds_angstrom": {"O158": 1.807, "N125": 1.892, "N122": 1.907, "N129": 1.911}, "iao_charge": 1.15, "Al 2p shift, eV": {"HSE06": 0.32, "r²SCAN": 0.32, "PBEsol": 0.29}, "parts_of_PBEsol's_shift_eV": {"initial_state": 0.1, "final_state": 0.19}}, {"atom": "Al279", "place": "1.7 Å into the amorphous Al₂O₃ from interface 1", "bonds_angstrom": {"O180": 1.832, "O155": 1.836, "O160": 1.863, "O156": 1.892, "O238": 1.967}, "iao_charge": 1.33, "Al 2p shift, eV": {"HSE06": 1.56, "r²SCAN": 1.56, "PBEsol": 1.43}, "parts_of_PBEsol's_shift_eV": {"initial_state": 0.86, "final_state": 0.57}}, {"atom": "Al200", "place": "1.7 Å into the amorphous Al₂O₃ from interface 1", "bonds_angstrom": {"O161": 1.861, "O162": 1.88, "O278": 1.888, "O157": 1.897, "O177": 1.956, "O232": 1.975}, "iao_charge": 1.29, "Al 2p shift, eV": {"HSE06": 0.78, "r²SCAN": 0.82, "PBEsol": 0.68}, "parts_of_PBEsol's_shift_eV": {"initial_state": 0.14, "final_state": 0.54}}, {"atom": "Al253", "place": "4.2 Å into the amorphous Al₂O₃ from interface 1", "bonds_angstrom": {"O246": 1.832, "O180": 1.835, "O268": 1.837, "O261": 1.906, "O191": 1.91}, "iao_charge": 1.31, "Al 2p shift, eV": {"HSE06": 1.01, "r²SCAN": 1.04, "PBEsol": 0.95}, "parts_of_PBEsol's_shift_eV": {"initial_state": 0.26, "final_state": 0.69}}, {"atom": "Al174", "place": "4.5 Å into the amorphous Al₂O₃ from interface 1", "bonds_angstrom": {"O217": 1.689, "O169": 1.765, "O206": 1.781, "O207": 1.787}, "iao_charge": 1.33, "Al 2p shift, eV": {"HSE06": 0.62, "r²SCAN": 0.62, "PBEsol": 0.57}, "parts_of_PBEsol's_shift_eV": {"initial_state": -0.18, "final_state": 0.75}}, {"atom": "Al218", "place": "4.6 Å into the amorphous Al₂O₃ from interface 1", "bonds_angstrom": {"O278": 1.725, "O207": 1.786, "O274": 1.794, "O175": 1.804}, "iao_charge": 1.36, "Al 2p shift, eV": {"HSE06": 1.24, "r²SCAN": 1.24, "PBEsol": 1.16}, "parts_of_PBEsol's_shift_eV": {"initial_state": 0.38, "final_state": 0.78}}, {"atom": "Al178", "place": "4.8 Å into the amorphous Al₂O₃ from interface 1", "bonds_angstrom": {"O197": 1.752, "O170": 1.775, "O281": 1.828, "O207": 1.83}, "iao_charge": 1.37, "Al 2p shift, eV": {"HSE06": 1.61, "r²SCAN": 1.6, "PBEsol": 1.5}, "parts_of_PBEsol's_shift_eV": {"initial_state": 0.75, "final_state": 0.75}}, {"atom": "Al223", "place": "1.0 Å into the amorphous Al₂O₃ from interface 2", "bonds_angstrom": {"O190": 1.775, "O245": 1.784, "O243": 1.815, "N3": 1.886}, "iao_charge": 1.27, "Al 2p shift, eV": {"HSE06": 1.01, "r²SCAN": 1.01, "PBEsol": 0.95}, "parts_of_PBEsol's_shift_eV": {"initial_state": 0.47, "final_state": 0.48}}, {"atom": "Al183", "place": "1.0 Å into the amorphous Al₂O₃ from interface 2", "bonds_angstrom": {"O216": 1.809, "O187": 1.812, "O270": 1.86, "O184": 1.951, "N12": 1.952}, "iao_charge": 1.26, "Al 2p shift, eV": {"HSE06": 1.3, "r²SCAN": 1.31, "PBEsol": 1.2}, "parts_of_PBEsol's_shift_eV": {"initial_state": 0.74, "final_state": 0.46}}, {"atom": "Al27", "place": "1.7 Å into the Al₀.₂₅Ga₀.₇₅N from interface 2", "bonds_angstrom": {"N42": 1.887, "N9": 1.891, "N12": 1.891, "N6": 1.926}, "iao_charge": 1.08, "Al 2p shift, eV": {"HSE06": 0.12, "r²SCAN": 0.12, "PBEsol": 0.12}, "parts_of_PBEsol's_shift_eV": {"initial_state": 0.01, "final_state": 0.11}}], "agreement_of_the_functionals_on_those_shifts": {"margin": 0.1, "all methods": {"on_each_atom's_sign": {"agree": 10, "disagree": 0, "too_close_to_tell": 1}, "on_each_pair's_order": {"agree": 52, "disagree": 0, "too_close_to_tell": 3}}, "r²SCAN against HSE06": {"on_each_atom's_sign": {"agree": 10, "disagree": 0, "too_close_to_tell": 1}, "on_each_pair's_order": {"agree": 52, "disagree": 0, "too_close_to_tell": 3}, "mean_difference": 0.00727, "mean_absolute_difference_as_percent_of_the_mean_size": 1.0, "mean_absolute_difference_in_changes_between_atoms_as_percent_of_their_mean_size": 2.3}, "PBEsol against HSE06": {"on_each_atom's_sign": {"agree": 10, "disagree": 0, "too_close_to_tell": 1}, "on_each_pair's_order": {"agree": 52, "disagree": 0, "too_close_to_tell": 3}, "mean_difference": -0.0645, "mean_absolute_difference_as_percent_of_the_mean_size": 7.6, "mean_absolute_difference_in_changes_between_atoms_as_percent_of_their_mean_size": 8.0}}, "PBEsol's initial-state shifts of all the Al atoms, with no hole": [{"layer": "Al₀.₂₅Ga₀.₇₅N", "bonded_to": "four N", "atoms": 15, "mean_eV": 0.0, "range_eV": [-0.08, 0.19]}, {"layer": "Al₀.₂₅Ga₀.₇₅N", "bonded_to": "three N and one O", "atoms": 4, "mean_eV": 0.08, "range_eV": [-0.13, 0.18]}, {"layer": "amorphous Al₂O₃", "bonded_to": "three O and one N", "atoms": 6, "mean_eV": 0.44, "range_eV": [0.31, 0.53]}, {"layer": "amorphous Al₂O₃", "bonded_to": "four O and one N", "atoms": 6, "mean_eV": 0.79, "range_eV": [0.56, 1.18]}, {"layer": "amorphous Al₂O₃", "bonded_to": "four O", "atoms": 15, "mean_eV": 0.35, "range_eV": [-0.18, 0.81]}, {"layer": "amorphous Al₂O₃", "bonded_to": "five O", "atoms": 22, "mean_eV": 0.52, "range_eV": [-0.19, 1.24]}, {"layer": "amorphous Al₂O₃", "bonded_to": "six O", "atoms": 3, "mean_eV": 0.33, "range_eV": [0.0, 0.85]}], "median minutes for one hole on 32 CPUs, with each functional starting from the last one's orbitals": {"PBEsol": 4.5, "r²SCAN": 5.4, "HSE06": 39.3}, "run_times": ["single points of the ground state in VASP, in PBEsol, then r²SCAN, then HSE06 (285 atoms): 2,915 s on 32 vCPUs (AMD EPYC).", "single points with a core hole in VASP, in PBEsol, then r²SCAN, then HSE06, 11 runs (285 atoms): 2,008 to 20,908 s each on 32 vCPUs (AMD EPYC, Intel Xeon)."]}